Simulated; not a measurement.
{"what": "The least recoil energy that knocks Br off a surface, as in sputtering and in the ion step of plasma atomic layer etching", "surface": "hydroxylated α-Al₂O₃(0001), with 15.3 bridging OH per nm², then modified (OH replaced by Br: 1 in the cell, or 0.7 per nm²)", "kick": "It's given to the Br atom, along the outward normal.", "series": "Other records change the material, its ending, the modifier, its coverage, the kicked atoms or the angle.", "method": "Born–Oppenheimer molecular dynamics in plane-wave PAW DFT, with r²SCAN in VASP, a cutoff of 400 eV and no dipole correction. It has Γ alone, Gaussian smearing of 0.08 eV, whose free energy it follows, and the PAW files Al, Br, H and O.", "search": "The kicked atoms are given one common velocity, and the rest start still, at 0 K. Velocity Verlet moves them on VASP's forces, with no thermostat and a time step that keeps each move under about 0.1 Å. As bonds stretch, the electrons are solved again from spin-polarised starts, and a lower state is taken. A trial near the threshold then goes back to about where that state became the lower. The energy that it still gains is added to the outward motion of the kicked atoms and their ligands. A trial ends once the leading atom has turned back, or has come clear, with whatever it carries, by 2.5 Å more than the covalent radii's sum and at least 4 Å, or by 0.8 Å less once it's over the whole slab and pulled by under 0.2 eV/Å. One that does neither in 1.6 ps or 700 steps, or that nears the slab's next image, counts as not leaving. One that is clear counts as leaving if it has energy to spare. That is its kinetic energy along the normal, less the binding that remains and the numerical drift of the total energy, of which a hot molecule, or one with atoms that weren't kicked, is charged only its rise's share. The binding comes from the slab and the fragment calculated apart, each neutral and as it stands. Kicks are tried until one that takes it off and one that doesn't lie within 6%. That assumes that a stronger kick never does less, which can fail where the atom runs into others or can take them with it. Where that seemed likely, a weaker kick was tried too.", "limits": "This is one site and one direction, and counts only the first flight. What leaves is taken to be neutral, and the electrons stay in their lowest state that was found. Their total spin is free to change, which a real flight may be too quick for, and would then cost more. There are no vibrations, which would spread the threshold, and no spin–orbit coupling, which would lower it for a heavy open-shell atom. It isn't the ion energy at which sputtering begins, since an ion passes on only part of its energy, and that has to be turned outwards.", "check_against_measurements": "Three thresholds in r²SCAN were checked against electron-beam damage. A threshold's largest part is the energy to free an atom, which was checked by 24 elements' cohesive energies, without zero-point or spin–orbit terms. In r²SCAN those are a mean of 0.36 eV (6%) off, and the differences between elements 0.51 eV (25%), of which 94% have the right sign. The three thresholds meet the marks that were set beforehand, and those differences miss theirs, of 20%. Neither check has a surface of this sort, so it's unchecked.", "slab": "Al₄₉BrH₂₀O₈₃, over 137 Å². The slab was cut from the bulk crystal, with 4 Al–O₃–Al layers, of which the lowest is held. Each outer Al was replaced by three H. Its back is bare and relaxed. The modified layer is the lowest, in r²SCAN+rVV10 in our DFT code, of those that learned potentials proposed after 4,188 trial structures. A plasma leaves a layer that is less ordered, and often thicker. Its lattice is r²SCAN+rVV10's, from our DFT code. Its free atoms were relaxed in r²SCAN in VASP, to a largest force of 0.04 eV/Å.", "threshold_in_r²SCAN": {"eV": 5.47, "between_eV": [5.304, 5.596], "found": "where the spare energy vanishes, by interpolation", "the_Br_leaves_just_above_it_as": "Br", "ratio_to_the_frozen_removal_energy": 1.13}, "doubts": ["Some of these results are doubtful; see the notes after them."], "the_kicked_atoms": {"about": "In r²SCAN, before the kick. Bonds are judged by distance, up to 1.25 times the covalent radii's sum, but none is counted between a compound's cations, and only one for an H on a non-metal. Bader's charges scatter by about 0.1 e between like atoms.", "kicked_mass_Da": 79.9, "depth_of_the_Br_under_the_highest_atom_Å": 0.0, "bonds_to_the_rest_Å": {"Br–Al": [2.96]}, "Bader_charges_e": {"the_kicked_Br": -0.77, "mean_of_the_atoms_that_hold_it": {"Al": 2.47}}, "the_slab's_gap_on_these_k_points_eV": 5.12}, "frozen_removal_energy": {"about": "The energy to take the kicked atoms far away with every atom frozen, theirs and the slab's, as single points on the r²SCAN structure. The slab and the free atoms are each neutral, and each the lowest that a few starting spins led to. The other methods start from r²SCAN's electronic states, and only rVV10 has long-range dispersion. Nothing relaxes, so it's more than a desorption energy.", "eV": {"r²SCAN": 4.86, "r²SCAN+rVV10": 4.99, "PBEsol": 4.89, "RPBE": 4.23, "HSE06": 4.69}, "the_methods": "agree that it costs energy", "spread_eV": 0.76, "spread_%_of_r²SCAN's": 15.7, "moments_in_r²SCAN_μB": {"free Br": 1, "the slab that is left": 1.0}}, "trials_in_r²SCAN": [{"kick_eV": 5.304, "outcome": "Br comes clear, but would fall back", "after_fs": 87, "steps_calculated": 58, "highest_rise_Å": 2.8, "kinetic_energy_along_the_normal_eV": 3.24, "binding_that_remains_eV": 3.39, "spare_eV": -0.17, "drift_of_the_total_energy_%_of_the_kick": 0.2}, {"kick_eV": 5.596, "outcome": "Br leaves", "after_fs": 84, "steps_calculated": 56, "highest_rise_Å": 2.79, "kinetic_energy_along_the_normal_eV": 3.53, "binding_that_remains_eV": 3.4, "spare_eV": 0.12, "drift_of_the_total_energy_%_of_the_kick": 0.3}, {"kick_eV": 5.904, "outcome": "Br leaves", "after_fs": 81, "steps_calculated": 54, "highest_rise_Å": 2.78, "kinetic_energy_along_the_normal_eV": 3.85, "binding_that_remains_eV": 3.4, "spare_eV": 0.43, "drift_of_the_total_energy_%_of_the_kick": 0.3}, {"kick_eV": 7.103, "outcome": "Br leaves", "after_fs": 73, "steps_calculated": 49, "highest_rise_Å": 2.82, "kinetic_energy_along_the_normal_eV": 5.02, "binding_that_remains_eV": 3.39, "spare_eV": 1.62, "drift_of_the_total_energy_%_of_the_kick": 0.2}], "the_slowest_flight_that_left": {"about": "In r²SCAN, after the kick of 5.596 eV. The rise, the kinetic energy and the pull are along the normal, for the centre of mass of the kicked atoms with any ligands that hung on them, less any that have broken away. Their moment is that within the PAW spheres, which hold only part of it.", "columns": ["fs", "rise_Å", "kinetic_energy_eV", "the_cell's_potential_energy_eV", "pull_back_eV_per_Å", "moment_μB"], "rows": [[14.8, 0.54, 5.41, 0.16, 0.6, 0.0], [28.3, 1.02, 5.05, 0.43, 0.83, 0.0], [43.3, 1.53, 4.59, 0.84, 0.93, 0.0], [58.3, 2.02, 4.15, 1.31, 0.89, 0.0], [74.8, 2.53, 3.73, 1.76, 0.76, 0.0]], "hardest_pull_eV_per_Å": 0.93, "at_a_rise_of_Å": 1.53, "as_Br_comes_clear": {"angle_from_the_normal_deg": 2, "kinetic_energy_of_its_sideways_motion_eV": 0.0, "kinetic_energy_of_the_slab_eV": 0.12, "largest_move_of_an_atom_of_the_slab_Å": 0.39}}, "least_energy_of_a_particle_that_could_give_the_kick": {"about": "By the kinematics of one elastic head-on collision, from the r²SCAN threshold. They hold only for one direct hit from behind the atom, as by an electron that has crossed a thin foil, and aren't thresholds for a plasma's ions.", "an_ion_eV": {"He": 30.1, "Ne": 8.5, "Ar": 6.16, "Kr": 5.48, "Xe": 5.82}, "an_electron_keV": 171.0}, "tests_of_the_method": {"The frozen removal energy in r²SCAN on a shifted 2×2 mesh": {"eV": 4.88, "difference_eV": 0.02, "difference_%": 0.4}}, "structure": {"about": "In Å, with atoms counted from 0.", "cell": [[12.576, 0.0, 0.0], [-6.288, 10.891, 0.0], [0.0, 0.0, 22.2]], "symbols": ["Al", "Al", "Al", "Al", "Al", "Al", "Al", "O", "O", "O", "O", "O", "O", "O", "O", "O", "O", "O", "O", "O", "O", "O", "O", "O", "O", "O", "O", "O", "Al", "Al", "Al", "Al", "Al", "Al", "Al", "Al", "Al", "Al", "Al", "Al", "Al", "Al", "O", "O", "O", "O", "O", "O", "O", "O", "O", "O", "O", "O", "O", "O", "O", "O", "O", "O", "O", "O", "O", "Al", "Al", "Al", "Al", "Al", "Al", "Al", "Al", "Al", "Al", "Al", "Al", "Al", "Al", "O", "O", "O", "O", "O", "O", "O", "O", "O", "O", "O", "O", "O", "O", "O", "O", "O", "O", "O", "O", "O", "Al", "Al", "Al", "Al", "Al", "Al", "Al", "Al", "Al", "Al", "Al", "Al", "Al", "Al", "O", "O", "O", "O", "O", "O", "O", "O", "O", "O", "O", "O", "O", "O", "O", "O", "O", "O", "O", "H", "H", "H", "H", "H", "H", "H", "H", "H", "H", "H", "H", "H", "H", "O", "H", "H", "H", "Br", "H", "H", "H"], "positions": [[0.001, 0.0, 2.0], [-0.897, 4.668, 2.0], [-1.796, 9.335, 2.0], [3.594, 3.112, 2.0], [2.696, 7.78, 2.0], [8.085, 1.556, 2.0], [7.187, 6.224, 2.0], [-3.37, 9.925, 2.137], [2.019, 3.702, 2.137], [1.121, 8.369, 2.137], [6.511, 2.146, 2.137], [5.612, 6.814, 2.137], [11.002, 0.59, 2.137], [-2.472, 5.258, 2.137], [3.871, 1.453, 2.137], [2.972, 6.121, 2.137], [2.074, 10.788, 2.137], [7.464, 4.565, 2.137], [6.565, 9.233, 2.137], [-0.621, 3.009, 2.137], [-1.519, 7.677, 2.137], [1.299, 1.069, 2.137], [0.401, 5.737, 2.137], [-0.498, 10.404, 2.137], [4.892, 4.181, 2.137], [3.994, 8.848, 2.137], [9.383, 2.625, 2.137], [-4.091, 7.293, 2.137], [0.899, 2.594, 3.002], [0.001, 7.261, 3.002], [5.39, 1.038, 3.002], [4.492, 5.705, 3.002], [3.594, 10.373, 3.002], [8.984, 4.149, 3.002], [-4.49, 8.817, 3.002], [2.695, 0.515, 3.281], [1.797, 5.187, 3.274], [0.901, 9.857, 3.278], [6.293, 3.63, 3.279], [5.39, 8.298, 3.28], [10.777, 2.074, 3.281], [-2.697, 6.743, 3.276], [0.621, 4.046, 4.291], [-0.286, 8.715, 4.277], [5.113, 2.493, 4.285], [4.205, 7.151, 4.275], [9.597, 0.93, 4.279], [8.695, 5.6, 4.275], [-4.777, 10.269, 4.278], [-0.214, 1.622, 4.281], [-1.123, 6.292, 4.267], [4.278, 0.067, 4.281], [3.381, 4.722, 4.279], [2.476, 9.398, 4.276], [7.867, 3.175, 4.281], [6.969, 7.846, 4.279], [2.297, 2.123, 4.289], [1.399, 6.781, 4.272], [6.791, 0.559, 4.281], [5.885, 5.219, 4.286], [4.991, 9.893, 4.278], [10.378, 3.669, 4.272], [-3.094, 8.341, 4.273], [-6.29, 10.889, 5.159], [-0.921, 4.668, 5.149], [-1.804, 9.337, 5.157], [3.608, 3.106, 5.14], [2.696, 7.782, 5.15], [8.09, 1.556, 5.17], [7.19, 6.223, 5.158], [0.89, 2.586, 5.615], [-0.02, 7.288, 5.588], [5.412, 1.025, 5.619], [4.507, 5.7, 5.611], [3.593, 10.37, 5.615], [8.97, 4.146, 5.62], [-4.496, 8.816, 5.612], [-0.622, 3.243, 6.456], [-1.525, 7.902, 6.457], [3.871, 1.659, 6.451], [2.97, 6.292, 6.442], [8.367, 0.1, 6.471], [7.457, 4.792, 6.468], [6.559, 9.464, 6.47], [1.124, 0.961, 6.462], [0.159, 5.651, 6.42], [-0.667, 10.285, 6.473], [4.683, 4.084, 6.531], [3.803, 8.728, 6.46], [9.198, 2.515, 6.463], [8.307, 7.187, 6.459], [2.242, 3.617, 6.512], [1.315, 8.218, 6.471], [6.702, 2.027, 6.48], [5.805, 6.707, 6.455], [11.187, 0.48, 6.473], [-2.297, 5.142, 6.468], [-3.183, 9.808, 6.467], [2.697, 0.484, 7.406], [1.68, 5.214, 7.227], [0.932, 9.822, 7.408], [6.324, 3.634, 7.435], [5.392, 8.299, 7.395], [10.781, 2.094, 7.406], [-2.69, 6.743, 7.396], [12.561, 0.03, 7.73], [-0.936, 4.682, 7.749], [-1.793, 9.347, 7.729], [3.625, 3.033, 7.697], [2.715, 7.721, 7.731], [8.095, 1.553, 7.754], [7.184, 6.264, 7.729], [2.447, 1.994, 8.565], [1.681, 6.505, 8.571], [6.98, 0.405, 8.622], [6.028, 5.156, 8.582], [5.074, 9.836, 8.615], [-2.053, 3.573, 8.603], [-2.933, 8.23, 8.603], [-4.775, 10.432, 8.576], [0.663, 4.211, 8.492], [-0.256, 8.841, 8.568], [5.143, 2.645, 8.568], [4.262, 7.391, 8.584], [9.64, 1.205, 8.628], [8.715, 5.786, 8.565], [-2.209, 10.863, 8.623], [7.679, 3.092, 8.621], [6.783, 7.805, 8.598], [-0.397, 1.562, 8.602], [-1.308, 6.217, 8.618], [2.674, 1.867, 9.493], [2.047, 6.19, 9.417], [6.163, 4.962, 9.515], [5.347, 9.444, 9.455], [-1.84, 3.205, 9.467], [-2.607, 7.959, 9.468], [-0.066, 9.054, 9.485], [5.214, 2.882, 9.499], [4.548, 6.494, 8.821], [10.07, 0.376, 8.873], [0.349, 2.188, 8.627], [-0.58, 6.863, 8.661], [4.823, 0.599, 8.681], [7.539, 8.419, 8.633], [2.264, 9.219, 8.642], [3.108, 9.681, 8.75], [8.441, 3.695, 8.686], [8.891, 5.951, 9.493], [3.305, 4.465, 10.264], [-4.594, 10.628, 9.498], [7.326, 0.181, 9.494], [0.926, 4.372, 9.407]], "held_atoms": [0, 1, 2, 3, 4, 5, 6, 7, 8, 9, 10, 11, 12, 13, 14, 15, 16, 17, 18, 19, 20, 21, 22, 23, 24, 25, 26, 27, 28, 29, 30, 31, 32, 33, 34], "kicked_atoms": [149], "direction_of_the_kick": [0, 0, 1], "moves_of_over_0.2_Å_by_the_end_of_the_trial_at_5.596_eV": {"O 113": [0.31, -0.2, 0.1], "O 122": [-0.16, 0.3, 0.15], "H 132": [0.06, -0.02, 0.2], "H 138": [-0.2, 0.22, 0.17], "Br 149": [-0.03, -0.03, 2.79]}}, "notes_on_the_results": {"doubts": ["At 5.596 eV, Br came clear with no moment, though it has an odd number of electrons when neutral. So it's probably an ion there, and the binding that remains, 3.40 eV (61% of the kick), includes the cost of making it neutral. As an ion, it may leave after a weaker kick."]}, "run_times": ["r²SCAN relaxation in VASP (153 atoms): 698 s on 32 vCPUs (Intel Xeon).", "single point in VASP (r²SCAN), 8 runs (152 to 153 atoms): 89 to 484 s each on 32 vCPUs (AMD EPYC, Intel Xeon).", "single points of a free atom or molecule in VASP, in several spin states (r²SCAN) (1 atoms): 54 s on 16 vCPUs (AMD EPYC).", "a leg of a r²SCAN trajectory in VASP, 4 runs (153 atoms): 1,637 to 2,972 s each on 32 vCPUs (AMD EPYC, Intel Xeon).", "single points in VASP (r²SCAN, r²SCAN+rVV10, PBEsol, RPBE), 2 runs (152 to 153 atoms): 315 to 436 s each on 32 vCPUs (AMD EPYC).", "single points of a free atom or molecule in VASP, in several spin states (r²SCAN, r²SCAN+rVV10, PBEsol, RPBE) (1 atoms): 83 s on 16 vCPUs (AMD EPYC).", "r²SCAN single point in VASP, with Bader's charges by critic2 (153 atoms): 305 s on 32 vCPUs (AMD EPYC).", "single points in VASP (r²SCAN, HSE06), 2 runs (152 to 153 atoms): 930 to 1,534 s each on 32 vCPUs (AMD EPYC).", "single points of a free atom or molecule in VASP, in several spin states (r²SCAN, HSE06) (1 atoms): 62 s on 16 vCPUs (Intel Xeon)."]}